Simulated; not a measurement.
{"material": "amorphous Ca₀.₈Nb₀.₂O₁.₁₁N₀.₁₂ on 4H-SiC", "family": "amorphous insulators on GaN and silicon carbide", "design": {"channel": "4H-SiC", "host": "Ca", "guest": "Nb", "share": 0.2, "nitrogen": 0.1}, "what": "one cell of amorphous Ca₀.₈Nb₀.₂O₁.₁₁N₀.₁₂", "formula": "Ca40Nb10N6O56", "method": "Quenched from the melt with the learned potential PET-MAD, which also gave the vibrations, and relaxed with its cell in r²SCAN (our DFT code). The gap with vibrations is from one snapshot, so its difference from the gap at rest is noisy. A gap is at Γ. It passes over one filled level for every 20 anions, and up to as many empty ones that are spread over fewer than ten atoms. The optical permittivity is from r²SCAN in VASP.", "check_against_measurements": {"summary": "Barriers for holes were compared with 18 photoemission values from three groups, mostly of simple oxides on GaN. A change of insulator within one group's values was 0.63 eV off, against 1.03 eV for predicting no change, but among the metal oxides alone it was hardly better than predicting no change. Barriers for electrons failed the same check (1.6 eV off, no better than no change), and oxynitrides, the interface's own dipole and the other properties are unchecked.", "properties": {"barrier for holes": {"bar": "missed, with an error in a change of 0.63 eV, where 0.5 was allowed and predicting no change gives 1.03", "least_change_taken_as_resolved": "0.65 eV"}}, "failed": {"barrier for electrons": "an error in a change of 1.63 eV, against a bar of 0.50 and 1.60 for predicting no change"}}, "known_limit": "Against 12 measured cases on GaN and SiC, ten of this method's conduction edges were within about 0.8 eV, as often high as low. MgO's was about 3 eV too low, and that of an oxide of Al and Ti 1.5 eV too high. So a change in the barrier for electrons between insulators was no better than predicting none.", "caveats": ["By our own rule, a cell is partly crystallised if its cations' strongest Bragg peak is over half a perfect crystal's. Glassy ones have 0.15 to 0.4 of it, and some lie between.", "The hybrid's gaps of these glasses can miss those of real films by about 2 eV either way. Silica's is 9.9 eV against a measured 8.9 (Afanas'ev and Stesmans, 2000), and MgO's barriers on GaN are 2.3 eV for holes and 0.1 for electrons, against a measured 1.2 and 2.8 (Supardan and colleagues, 2019)."], "quench_ps": 14.1, "partly_crystallised": false, "gap_ev": {"r2scan": 3.237, "hse06": 4.12, "dielectric_dependent_pbe0": 5.087, "dielectric_dependent_pbe0_with_vibrations": 4.955}, "cations": {"Ca": {"anions_around": 5.4, "median_bond_angstrom": 2.349}, "Nb": {"anions_around": 5.1, "median_bond_angstrom": 1.966}}, "largest_force_left_ev_angstrom": 0.038, "structure_from_learned_potential": {"lattice_angstrom": [[12.344, 0.0, 0.0], [0.0, 12.344, 0.0], [0.0, 0.0, 12.344]], "sites_fractional": [["Ca", 0.8674, 0.772, 0.7035], ["Ca", 0.1916, 0.4505, 0.9842], ["O", 0.0836, 0.7631, 0.3808], ["Ca", 0.504, 0.8095, 0.3142], ["N", 0.8826, 0.5095, 0.5807], ["O", 0.8395, 0.6199, 0.8082], ["Ca", 0.4882, 0.3349, 0.506], ["Ca", 0.9329, 0.3795, 0.2366], ["Ca", 0.4979, 0.9614, 0.0569], ["O", 0.4695, 0.338, 0.079], ["Ca", 0.1534, 0.6356, 0.2303], ["O", 0.2368, 0.7542, 0.8077], ["O", 0.5524, 0.537, 0.1566], ["O", 0.949, 0.191, 0.199], ["O", 0.7331, 0.3725, 0.6172], ["O", 0.8606, 0.0816, 0.0058], ["Nb", 0.5485, 0.6522, 0.0595], ["O", 0.1854, 0.2754, 0.0344], ["O", 0.901, 0.7549, 0.5129], ["Ca", 0.2414, 0.6143, 0.6908], ["O", 0.1825, 0.9683, 0.7835], ["O", 0.709, 0.7846, 0.2912], ["O", 0.7494, 0.0708, 0.4392], ["Ca", 0.5081, 0.3904, 0.8933], ["O", 0.6481, 0.4972, 0.7999], ["Ca", 0.3161, 0.3594, 0.6986], ["N", 0.1605, 0.8723, 0.5795], ["O", 0.5263, 0.7824, 0.1291], ["O", 0.6586, 0.8757, 0.4861], ["Nb", 0.018, 0.8635, 0.5076], ["Nb", 0.2544, 0.9154, 0.1371], ["Ca", 0.9296, 0.015, 0.8333], ["Ca", 0.9154, 0.2936, 0.6486], ["Ca", 0.5109, 0.7883, 0.5752], ["O", 0.4945, 0.1708, 0.4278], ["Nb", 0.7875, 0.4235, 0.4698], ["Ca", 0.7349, 0.7083, 0.4695], ["Ca", 0.1293, 0.071, 0.6277], ["O", 0.779, 0.5536, 0.3752], ["Ca", 0.4169, 0.1518, 0.7537], ["Ca", 0.623, 0.6751, 0.8125], ["Ca", 0.6033, 0.5296, 0.3296], ["O", 0.5909, 0.0706, 0.7043], ["O", 0.9988, 0.9709, 0.4025], ["Nb", 0.8279, 0.1094, 0.1493], ["O", 0.4644, 0.6283, 0.9376], ["Ca", 0.172, 0.2502, 0.8406], ["O", 0.6807, 0.3201, 0.9313], ["O", 0.6496, 0.9239, 0.9593], ["Ca", 0.5576, 0.0318, 0.5244], ["Ca", 0.9329, 0.1391, 0.4], ["O", 0.523, 0.6599, 0.4314], ["O", 0.3356, 0.8659, 0.0136], ["O", 0.7495, 0.9163, 0.7586], ["Ca", 0.9956, 0.6078, 0.4542], ["Ca", 0.8511, 0.612, 0.2113], ["O", 0.3169, 0.8759, 0.2695], ["Ca", 0.6613, 0.2639, 0.7421], ["Ca", 0.0197, 0.5455, 0.797], ["N", 0.8256, 0.9788, 0.2257], ["Ca", 0.3874, 0.4484, 0.1907], ["O", 0.3371, 0.4797, 0.5656], ["O", 0.3562, 0.6949, 0.5684], ["O", 0.36, 0.2827, 0.8705], ["N", 0.9712, 0.9245, 0.6477], ["O", 0.6994, 0.6517, 0.645], ["Nb", 0.1132, 0.838, 0.7316], ["O", 0.9036, 0.7638, 0.1305], ["Nb", 0.7797, 0.5183, 0.6986], ["O", 0.0225, 0.167, 0.8811], ["Ca", 0.3434, 0.8975, 0.8331], ["Ca", 0.6573, 0.2037, 0.3546], ["N", 0.586, 0.9835, 0.2792], ["Nb", 0.3823, 0.5808, 0.4598], ["Nb", 0.6101, 0.9552, 0.8121], ["O", 0.1253, 0.9955, 0.146], ["O", 0.8079, 0.4528, 0.1223], ["Ca", 0.4067, 0.0456, 0.3245], ["O", 0.9951, 0.8383, 0.8419], ["Ca", 0.6498, 0.3473, 0.1044], ["Ca", 0.8559, 0.248, 0.8993], ["O", 0.281, 0.632, 0.3655], ["Ca", 0.2639, 0.6894, 0.9854], ["N", 0.8742, 0.3217, 0.4087], ["Ca", 0.3553, 0.2104, 0.0344], ["O", 0.4713, 0.0249, 0.8826], ["O", 0.6858, 0.6658, 0.0021], ["O", 0.5262, 0.8361, 0.7607], ["O", 0.3523, 0.0489, 0.1384], ["Ca", 0.2649, 0.8123, 0.4426], ["O", 0.0711, 0.6844, 0.6797], ["O", 0.2756, 0.5537, 0.1084], ["Ca", 0.0687, 0.1451, 0.0574], ["O", 0.4927, 0.3026, 0.6859], ["O", 0.9773, 0.1508, 0.5694], ["O", 0.8762, 0.411, 0.7991], ["O", 0.183, 0.4491, 0.7896], ["Ca", 0.745, 0.8377, 0.1031], ["O", 0.006, 0.5408, 0.2791], ["O", 0.1611, 0.7849, 0.1164], ["Ca", 0.8206, 0.0404, 0.615], ["O", 0.4292, 0.9128, 0.4647], ["O", 0.0863, 0.593, 0.9594], ["Ca", 0.0048, 0.8758, 0.2415], ["O", 0.4378, 0.4629, 0.3689], ["O", 0.6431, 0.3764, 0.4123], ["O", 0.8173, 0.1651, 0.7475], ["Ca", 0.7807, 0.4945, 0.9428], ["O", 0.7057, 0.1937, 0.1794], ["Nb", 0.7119, 0.9389, 0.343], ["Ca", 0.0151, 0.7483, 0.9954], ["O", 0.2496, 0.1937, 0.6824]]}, "structure_after_r2scan": {"lattice_angstrom": [[11.969, 0.046, -0.509], [0.046, 12.266, -0.208], [-0.509, -0.208, 12.158]], "sites_fractional": [["Ca", 0.8534, 0.7694, 0.7012], ["Ca", 0.181, 0.385, 0.9565], ["O", 0.0741, 0.757, 0.3695], ["Ca", 0.4934, 0.7991, 0.3037], ["N", 0.8683, 0.5197, 0.5895], ["O", 0.8438, 0.6221, 0.8181], ["Ca", 0.5244, 0.3335, 0.5185], ["Ca", 0.9444, 0.3586, 0.2446], ["Ca", 0.4975, 0.9574, 0.0684], ["O", 0.5076, 0.2808, 0.1687], ["Ca", 0.1285, 0.6435, 0.2319], ["O", 0.2365, 0.7748, 0.8082], ["O", 0.6502, 0.529, 0.1348], ["O", 0.9938, 0.1743, 0.2283], ["O", 0.7067, 0.3796, 0.6052], ["O", 0.8551, 0.1116, 0.0093], ["Nb", 0.5361, 0.6282, 0.0677], ["O", 0.2504, 0.3098, 0.1157], ["O", 0.9027, 0.7409, 0.505], ["Ca", 0.2255, 0.6663, 0.6596], ["O", 0.1658, 0.9952, 0.7825], ["O", 0.708, 0.7898, 0.2882], ["O", 0.7473, 0.0766, 0.4397], ["Ca", 0.4783, 0.4227, 0.8469], ["O", 0.6246, 0.5129, 0.78], ["Ca", 0.2588, 0.354, 0.6393], ["N", 0.1632, 0.8362, 0.5863], ["O", 0.527, 0.7724, 0.1212], ["O", 0.6672, 0.882, 0.483], ["Nb", 0.0205, 0.847, 0.5054], ["Nb", 0.2379, 0.9078, 0.1194], ["Ca", 0.9104, 0.0211, 0.8644], ["Ca", 0.9357, 0.3074, 0.6575], ["Ca", 0.5323, 0.7924, 0.573], ["O", 0.4844, 0.1721, 0.4314], ["Nb", 0.786, 0.4195, 0.4668], ["Ca", 0.7275, 0.7018, 0.4558], ["Ca", 0.1386, 0.0497, 0.5907], ["O", 0.7799, 0.5438, 0.3653], ["Ca", 0.4202, 0.1805, 0.7545], ["Ca", 0.5886, 0.6869, 0.8154], ["Ca", 0.5838, 0.5164, 0.3075], ["O", 0.5938, 0.0979, 0.7162], ["O", 0.0305, 0.9744, 0.42], ["Nb", 0.8593, 0.1106, 0.1607], ["O", 0.4482, 0.6046, 0.9292], ["Ca", 0.1529, 0.1925, 0.798], ["O", 0.6311, 0.3377, 0.9235], ["O", 0.6531, 0.9373, 0.97], ["Ca", 0.5618, 0.0396, 0.5266], ["Ca", 0.9276, 0.1398, 0.4141], ["O", 0.5253, 0.6557, 0.4227], ["O", 0.3318, 0.8712, 0.0041], ["O", 0.7516, 0.9386, 0.7703], ["Ca", 0.9861, 0.5838, 0.4492], ["Ca", 0.84, 0.5823, 0.1938], ["O", 0.3062, 0.879, 0.2595], ["Ca", 0.6848, 0.279, 0.7596], ["Ca", 0.0139, 0.5304, 0.7806], ["N", 0.8274, 0.9785, 0.2276], ["Ca", 0.3745, 0.3934, 0.2216], ["O", 0.2584, 0.5167, 0.541], ["O", 0.3784, 0.6967, 0.5736], ["O", 0.3272, 0.2916, 0.8782], ["N", 0.9686, 0.9159, 0.6469], ["O", 0.6878, 0.6732, 0.6477], ["Nb", 0.0894, 0.8531, 0.7487], ["O", 0.9094, 0.7348, 0.1262], ["Nb", 0.7621, 0.5282, 0.7001], ["O", 0.0713, 0.2297, 0.9525], ["Ca", 0.339, 0.9217, 0.8266], ["Ca", 0.6139, 0.1956, 0.3096], ["N", 0.5724, 0.988, 0.2687], ["Nb", 0.3707, 0.5829, 0.4593], ["Nb", 0.6097, 0.9779, 0.8236], ["O", 0.0987, 0.9792, 0.1231], ["O", 0.8517, 0.4102, 0.0821], ["Ca", 0.3908, 0.0468, 0.3221], ["O", 0.9923, 0.8533, 0.8676], ["Ca", 0.6658, 0.3405, 0.1015], ["Ca", 0.895, 0.2821, 0.9348], ["O", 0.2894, 0.648, 0.3464], ["Ca", 0.2699, 0.6851, 0.9642], ["N", 0.9026, 0.3325, 0.4343], ["Ca", 0.3902, 0.2069, 0.0349], ["O", 0.4716, 0.0507, 0.8946], ["O", 0.6672, 0.6709, 0.9858], ["O", 0.5202, 0.8627, 0.7593], ["O", 0.3187, 0.0571, 0.1292], ["Ca", 0.2672, 0.8207, 0.4347], ["O", 0.0464, 0.6959, 0.711], ["O", 0.4372, 0.5604, 0.1609], ["Ca", 0.1397, 0.1631, 0.1117], ["O", 0.453, 0.3393, 0.6817], ["O", 0.9865, 0.1489, 0.589], ["O", 0.8422, 0.4127, 0.8005], ["O", 0.1053, 0.3711, 0.7408], ["Ca", 0.7365, 0.817, 0.0987], ["O", 0.0078, 0.5254, 0.2769], ["O", 0.1628, 0.7654, 0.0972], ["Ca", 0.8287, 0.0522, 0.6261], ["O", 0.4272, 0.9174, 0.4625], ["O", 0.1238, 0.5658, 0.9419], ["Ca", 0.9963, 0.8731, 0.2361], ["O", 0.4291, 0.4498, 0.4014], ["O", 0.6491, 0.3637, 0.3852], ["O", 0.848, 0.1764, 0.7718], ["Ca", 0.7504, 0.5029, 0.9435], ["O", 0.7645, 0.2174, 0.2083], ["Nb", 0.7079, 0.9439, 0.3385], ["Ca", 0.9992, 0.7096, 0.9751], ["O", 0.2602, 0.1731, 0.651]]}, "run_times": ["r²SCAN and HSE06 on the channel's crystal in our DFT code (8 atoms): 8 s on 16 vCPUs (Intel Xeon).", "melt, quench and vibrations of the glass with PET-MAD, 6 runs (112 atoms): 1,343 to 2,165 s each on 4 vCPUs (AMD EPYC, Intel Xeon).", "r²SCAN relaxation of the glass in our DFT code, 6 runs (112 atoms): 249 to 1,914 s each on 16 vCPUs (AMD EPYC, Intel Xeon).", "levels of the glass in our DFT code, once with HSE06 and twice with dielectric-dependent PBE0, 6 runs (112 atoms): 320 to 601 s each on 16 vCPUs (AMD EPYC, Intel Xeon).", "melt and quench of the insulator on the channel with PET-MAD, 10 runs (280 atoms): 1,275 to 2,240 s each on 16 vCPUs (AMD EPYC).", "r²SCAN relaxation of the stack in our DFT code, 10 runs (376 atoms): 302 to 714 s each on 16 vCPUs (AMD EPYC, Intel Xeon)."]}